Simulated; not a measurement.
{"step": "N2H4* → NH2NH* + H*", "covered_by": "CH2CHCH2*, 3 in the cell, or 2.8 a nm²", "face": "Rh(211)", "about": "Part of a network of reactions for the thermal atomic layer deposition of Rh on itself. The slab was cut from the crystal at rev-vdW-DF2's lattice (a = 3.811 Å), and is 8.4 Å thick, with its lowest 50% of atoms held. It has (111) terraces three atoms wide, between (100) steps. In rev-vdW-DF2's tests of this slab with Cl, CO and an adatom, a finer k-mesh than the energies' moved an energy of adsorption by up to 0.02 eV (1.3%), a wider cell (where the site was the same) by 0.006 eV (0.4%), and more held layers by 0.03 eV (1.7%), where the percentages are of those energies' mean size. The clean slab has no moment in rev-vdW-DF2, but r²SCAN+rVV10 has a magnetic state that is 2 meV an atom lower, which isn't used.", "method": "Plane-wave PAW DFT in our DFT code. rev-vdW-DF2 made the structures and vibrations, from starts that learned potentials proposed, and r²SCAN+rVV10, optB88-vdW and RPBE are single points on those structures. optB88-vdW is close kin to rev-vdW-DF2, so their agreement shows little. RPBE has no dispersion, so it binds large fragments too weakly, to the slab and to each other. A star marks what is adsorbed. Energies are electronic, with no zero-point energy unless they say so. PET-MAD ran with D3 dispersion. The slab is Rh72, with its lowest 36 atoms held, in a cell of 1.07 nm² by 25 Å, with a dipole correction. Its k-mesh is 2×2 shifted for structures and 3×3 for energies, which are extrapolated from a Gaussian smearing of 0.2 eV. Each energy had a search for lower electronic states. rev-vdW-DF2's also tested for a magnet, and the other methods have spin only where it found one. In a bond or a structure the slab's atoms are marked (s) and the layer's (l), and z is from the slab's highest atom under the layer alone. Atoms count as bonded within 1.22 times the sum of their covalent radii plus 0.1 Å, and hollows of different stacking aren't told apart. Wavenumbers are with the slab held still, so by the reduced mass the stretch of a bond to one of its atoms is too low, by up to about half where that atom is much the lighter. The layer is held still too, so the stretch of a heavy atom's bond to one of its light atoms can be several times too low. The layer's copies are spectators, and whatever the equation names is added to them. Every structure has that same count, which stay whole on the slab but are arranged anew, and its energy is taken against the layer alone, as its own search arranged it, which needn't be the lowest way. What is added can squeeze the spectators into the rest of a small cell, which can cost more than on a wide face at this coverage. Only a metal atom that is added, bare or in a complex, may bond to spectators, and not if one of its ligands is their like. Any other bond to one counts as another species, and so as another step. Whether such a layer would form, or last at a process's temperature, isn't tested here. Each reactant and product is at its lowest found, in a cell of its own with the whole layer.", "the_layer_alone_in_rev-vdW-DF2": {"copies_by_their_bonds": {"C to 1 Rh (×3)": 3}}, "search": "The learned potential PET-MAD began 18 scans and 40 guesses with the bonds half made, tried tops in 64 further arrangements of the spectators, and refined the lowest. DFT tried 3 of its lowest paths, and a lower one may exist. Moves between sites, of the spectators too, are taken to be faster than the step.", "known_errors": ["Against 15 barriers of small molecules on Ru, Rh, Ir and NiAl, derived from measurements (three are those of functionals that match molecular beams, one of them RPBE), the mean absolute error was 0.41 eV (46% of the mean size) in rev-vdW-DF2, 0.50 (55%) in r²SCAN+rVV10, 0.35 (39%) in optB88-vdW and 0.16 (18%) in RPBE. On average rev-vdW-DF2 put the 7 from the gas 0.56 eV (77%) too low, the 5 splittings on the surface 0.29 eV (31%) too low and the 3 recombinations 0.28 eV (22%) too high. In rev-vdW-DF2, 29 differences between them of over 0.2 eV (0.87 on average) were 58% off, and 86% had the right sign. So rev-vdW-DF2 missed our pass mark (0.2 eV and 25%, with differences under 50% off and 85% right in sign). RPBE met it. Trends between faces are barely tested. No measured case had a halogen, a precursor or a large ligand, or was on Mo or a silicide.", "That check is of clean faces. Among spectators only two values were checked, water's binding among O on Ru and CO's barrier to burning among O on Rh (with 0.44 of a layer, against the measured 0.5), and the mean absolute error was 0.18 eV (20% of the mean size) in rev-vdW-DF2, 0.33 (37%) in r²SCAN+rVV10, 0.18 (21%) in optB88-vdW and 0.27 (30%) in RPBE. These are too few for a pass.", "A lower arrangement may exist. A fragment that is no step's reactant has seldom had such a start.", "Of 161 random states and tops on covered faces, a search twice as long from another seed found one lower by over 0.1 eV for 29 (18%), by 1.12 eV at most, and only a higher one for 25. It found one for 1 of the 2 that had none.", "In 14 random cases with no spin in the narrower cells, VASP's r²SCAN+rVV10 gave the saddles' heights over their two ends within 0.008 eV of this program's on average (1.0% of their mean size), and 0.04 eV at worst."], "outcome": "The top is a saddle that was converged on DFT's forces, with a negative curvature along its mode. DFT relaxations from its two sides gave the structures before and after it. Those could stop at 0.05 eV/Å, so either may be a shelf and no true minimum.", "top_above_the_reactants_eV": {"covered": {"rev-vdW-DF2": 0.72, "r²SCAN+rVV10": 0.78, "optB88-vdW": 0.75, "RPBE": 0.78, "range": "0.06 eV, 8% of their mean size (0.06 eV without RPBE)"}, "clean": {"rev-vdW-DF2": 0.73, "r²SCAN+rVV10": 0.77, "optB88-vdW": 0.77, "RPBE": 0.85}}, "top_above_the_free_molecule_eV": {"covered": {"rev-vdW-DF2": -0.57, "r²SCAN+rVV10": -0.74, "optB88-vdW": -0.53, "RPBE": 0.63, "range": "1.37 eV, 222% of their mean size (0.21 eV without RPBE)", "signs": "differ, but only by RPBE's"}, "clean": {"rev-vdW-DF2": -1.06, "r²SCAN+rVV10": -1.2, "optB88-vdW": -0.98, "RPBE": -0.08}}, "top_above_the_products_eV": {"covered": {"rev-vdW-DF2": 0.93, "r²SCAN+rVV10": 1.06, "optB88-vdW": 0.91, "RPBE": 0.79, "range": "0.27 eV, 29% of their mean size (0.15 eV without RPBE)"}, "clean": {"rev-vdW-DF2": 1.1, "r²SCAN+rVV10": 1.23, "optB88-vdW": 1.11, "RPBE": 1.07}}, "reaction_energy_eV": {"covered": {"rev-vdW-DF2": -0.2, "r²SCAN+rVV10": -0.28, "optB88-vdW": -0.16, "RPBE": -0.01, "range": "0.27 eV, 166% of their mean size (0.12 eV without RPBE)", "signs": "too near zero to tell"}, "clean": {"rev-vdW-DF2": -0.37, "r²SCAN+rVV10": -0.46, "optB88-vdW": -0.33, "RPBE": -0.22}}, "rise_of_the_top_from_the_clean_face_eV": {"rev-vdW-DF2": 0.48, "r²SCAN+rVV10": 0.47, "optB88-vdW": 0.45, "RPBE": 0.71, "range": "0.26 eV, 49% of their mean size (0.03 eV without RPBE)", "signs": "agree"}, "rates": {"about": "By transition-state theory, at kT/h over the highest in free energy of the top and the two sides, with no tunnelling, diffusion or count of equivalent paths. Where two fragments meet, a constant is per site, and is to be multiplied by both coverages. The adsorbate's atoms vibrate harmonically on a rigid slab, with imaginary modes and those under 50 cm⁻¹ raised to that, which understates the entropy of what is loosely bound. They leave out the layer's own vibrations and the entropy of its arrangements.", "°C": [200, 300, 400], "forward": {"rev-vdW-DF2_zero_point_change_to_the_top_eV": -0.23, "rev-vdW-DF2_prefactor_over_the_top_at_300_°C_per_s": "4.8e+12", "log10_rate_constant_per_s": {"rev-vdW-DF2": [7.4, 8.4, 9.1], "r²SCAN+rVV10": [6.8, 7.9, 8.7], "optB88-vdW": [7.1, 8.1, 8.9], "RPBE": [6.8, 7.9, 8.7], "range": [0.6, 0.5, 0.4], "range_without_RPBE": [0.6, 0.5, 0.4]}}, "backward": {"rev-vdW-DF2_zero_point_change_to_the_top_eV": -0.06, "rev-vdW-DF2_prefactor_over_the_top_at_300_°C_per_s": "1.2e+13", "log10_rate_constant_per_s": {"rev-vdW-DF2": [3.8, 5.5, 6.7], "r²SCAN+rVV10": [2.4, 4.3, 5.7], "optB88-vdW": [4.0, 5.6, 6.8], "RPBE": [5.3, 6.7, 7.7], "range": [2.9, 2.4, 2.0], "range_without_RPBE": [1.6, 1.3, 1.1]}}, "from_the_gas": {"about": "Of an ideal gas that is trapped at every collision, and then either leaves or takes this step, on 15 sites a nm². It assumes a free way to where the path begins, which may be a ready hole in the layer, so the real chance may be orders of magnitude lower.", "collisions_per_site_and_s_at_10_Pa": [14000.0, 13000.0, 12000.0], "log10_chance_per_collision_if_the_way_in_is_free": {"rev-vdW-DF2": [0.0, 0.0, 0.0], "r²SCAN+rVV10": [0.0, 0.0, 0.0], "optB88-vdW": [0.0, 0.0, -0.1], "RPBE": [-9.8, -8.8, -8.0], "range": [9.8, 8.8, 8.0], "range_without_RPBE": [0.0, 0.0, 0.1]}}}, "in_rev-vdW-DF2": {"apart": {"N2H4*": "N to 1 Rh (×2)", "H*": "H to 3 Rh", "NH2NH*": "N to 2 Rh; N to 1 Rh"}, "along_the_path": {"before": {"eV_against_the_top_on_the_structures_mesh": -0.74, "parting_N1–H2_Å": 1.04, "bonded": "N to 1 Rh (×2)"}, "top": {"eV_against_the_top_on_the_structures_mesh": 0.0, "parting_N1–H2_Å": 1.57, "bonded": "N to 1 Rh (×2); H to 1 Rh"}, "after": {"eV_against_the_top_on_the_structures_mesh": -0.56, "parting_N1–H2_Å": 2.99, "bonded": "N to 1 Rh (×2); H to 2 Rh"}}, "at_the_top": {"bonds_to_the_slab_Å": {"N1–Rh(s)": [2.09], "H2–Rh(s)": [1.81], "N4–Rh(s)": [2.11]}, "own_bonds_Å": {"N1–H3": 1.03, "N1–N4": 1.45, "N4–H5": 1.02, "N4–H6": 1.03}, "bader_charge_e": -0.03, "bader_charges_e": {"N1": -0.6, "H2": 0.12, "H3": 0.34, "N4": -0.66, "H5": 0.38, "H6": 0.39}, "work_function_eV": {"the_layer_alone": 4.25, "with_it": 3.85}, "wavenumbers_cm-1": "944i 167 203 327 378 435 578 583 730 865 899 1028 1152 1295 1521 3218 3268 3382", "to_the_nearest_spectators_Å": ["H5–H(l) 2.20", "H2–C(l) 2.58", "H3–H(l) 2.94"], "structure_Å": "N1 0.00 0.00 0.97; H2 -0.86 -1.21 0.46; H3 -0.25 0.46 1.85; N4 1.27 -0.67 1.12; H5 1.83 -0.29 1.90; H6 1.12 -1.69 1.22; Rh(s) 0.17 1.26 -0.69; Rh(s) -1.50 -2.84 0.00; Rh(s) 2.25 -0.39 -0.73; H(l) 3.70 0.66 2.56; C(l) -1.32 -3.18 2.07; H(l) 1.45 2.74 2.60"}}, "doubts": ["The barrier to getting through the layer from the gas has no estimate here, and may be what limits this step."], "run_times": ["a search for a fragment's layers with the learned potential PET-MAD (152 atoms): 5,100 s on 16 vCPUs (AMD EPYC).", "anneals by molecular dynamics, and relaxations with a learned potential, and not DFT (96 atoms): 37 s on one shared H100.", "relaxations with a learned potential, and not DFT (96 atoms): 2 s on one shared H100.", "rev-vdW-DF2 relaxation of a slab in our DFT code, 4 runs (96 atoms): 194 to 557 s each on 16 vCPUs (AMD EPYC).", "rev-vdW-DF2 single point on a slab in our DFT code, with a search for lower electronic states, 4 runs (96 to 102 atoms): 27 to 884 s each on 16 vCPUs (AMD EPYC, Intel Xeon).", "a search for a fragment's poses with the learned potential PET-MAD (78 atoms): 161 s on 16 vCPUs (AMD EPYC).", "a search for a step's saddles with the learned potential PET-MAD, 2 runs (78 to 102 atoms): 673 to 1,735 s each on 16 vCPUs (AMD EPYC, Intel Xeon).", "a search for a fragment's poses among spectators with the learned potential PET-MAD (102 atoms): 724 s on 16 vCPUs (Intel Xeon).", "rev-vdW-DF2 search for a saddle and its ends in our DFT code, with the learned potential PET-MAD choosing the steps (102 atoms): 1,752 s on 16 vCPUs (Intel Xeon).", "r²SCAN+rVV10 single point on a slab in our DFT code, with a search for lower electronic states, 2 runs (96 to 102 atoms): 197 to 517 s each on 16 vCPUs (AMD EPYC, Intel Xeon).", "optB88-vdW single point on a slab in our DFT code, with a search for lower electronic states, 2 runs (96 to 102 atoms): 59 to 161 s each on 16 vCPUs (AMD EPYC, Intel Xeon).", "RPBE single point on a slab in our DFT code, with a search for lower electronic states, 2 runs (96 to 102 atoms): 71 to 92 s each on 16 vCPUs (Intel Xeon).", "rev-vdW-DF2 force constants of an adsorbate by finite differences in our DFT code (102 atoms): 1,018 s on 16 vCPUs (Intel Xeon)."]}